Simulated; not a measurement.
{"formula": "WMn2B", "space_group": "Cmcm", "property": "electric field gradients and quadrupole couplings", "method": {"name": "r²SCAN", "program": "dft", "known_error": "In our tests on 74 crystals, none a known magnet or with a U, 83 quadrupole couplings lay typically 10% from the measured ones, but small ones can be far off, and in four salts with nearly degenerate d orbitals Fe's Mössbauer splittings were mostly 1.6 to 3 times too large."}, "notes": ["The gradients are for atoms at rest. Vzz is the tensor's principal value of largest size. A coupling is the size of eQVzz/h, for the isotope's tabulated quadrupole moment Q (Stone, IAEA, INDC(NDS)-0833, 2021).", "Spin–orbit coupling is left out, which can move the gradients at and beside W. In our tests it moved some heavy elements' by next to nothing, and Bi's in Bi₂Se₃ by over half.", "We haven't compared a gradient at W with measurement, so the known error doesn't cover it.", "The gradients are those of the magnetic state, whose order, uneven filling of the orbitals or slight distortion can give a site a gradient or an asymmetry that the structure's symmetry forbids. Where it makes a site's atoms differ, the largest is given. An NQR line leaves out the hyperfine field of that order, which would split it.", "The remaining notes are on the crystal's structure and ground state.", "r²SCAN can give a metal moments that are too large, or that the real one lacks, and can choose the wrong order."], "caution": "Some of these results are doubtful; see the notes after them.", "values": {"sites": {"W": {"Vzz_1e21_V_per_m2": 15.8, "asymmetry": 0.11}, "Mn": {"Vzz_1e21_V_per_m2": -1.83, "asymmetry": 0.44, "isotope": "55Mn", "quadrupole_coupling_size_MHz": 14.6, "highest_NQR_line_MHz": 4.24}, "B": {"Vzz_1e21_V_per_m2": 0.16, "asymmetry": 0.35, "Vzz_axis": "along b", "isotope": "11B", "quadrupole_coupling_size_MHz": 0.161, "highest_NQR_line_MHz": 0.082}}}, "structure": {"cell": {"a": 3.09, "b": 8.541, "c": 6.559}, "sites": [["W", "4c", 0, 0.058, 0.25], ["Mn", "8f", 0, 0.3538, 0.0538], ["B", "4c", 0, 0.7672, 0.25]], "relaxed_in": "r²SCAN", "starting_structure": "a calculated one, made by putting other elements into a structure from the Materials Project or the Crystallography Open Database and relaxing it with the learned potential PET-OMat"}, "ground_state": {"method": "r²SCAN", "program": "dft", "energy_above_hull_meV_per_atom": 68, "magnetic_order": "antiferromagnetic"}, "notes_on_the_results": {"notes": ["By Löwdin's projections, B's p orbital along the axis of Vzz holds 0.99 electrons, and the two across it 0.97 each on average. These counts move charge from anions to cations, so they compare only between sites with like neighbours, and to about 0.03 electron. In our tests an imbalance of under 0.2 electron followed the gradient poorly.", "At W and Mn, a coarser mesh of k-points may change the gradient by up to a quarter, or by 0.04 × 10²¹ V/m² where it is small."]}, "run_times": {"this_property": ["r²SCAN single point with electric field gradients, 2 runs (16 atoms, spin-polarised): 25 s (540 k-points) and 40 s (1,050 k-points) on 16 vCPUs (AMD EPYC).", "r²SCAN single point (16 atoms, 520 k-points, spin-polarised): 32 s on 16 vCPUs (AMD EPYC).", "Together these used 26 vCPU-minutes."]}}